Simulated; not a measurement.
{"formula": "Ca8NiAu2", "space_group": "C2/m", "property": "Mössbauer parameters", "of": {"nucleus": "197Au"}, "method": {"name": "r²SCAN", "program": "dft", "known_error": "Those of linear gold(I) were 11 to 38% too small, and those of square-planar gold(III) up to 1.9 mm/s off, most of all where the measured one is near zero."}, "notes": ["Spin–orbit coupling is left out, which can move the gradients at and beside Au. In our tests it moved some heavy elements' by next to nothing, and Bi's in Bi₂Se₃ by over half.", "The line was fitted to shifts from −1.47 to +2.45 mm/s, so one outside that range may be further off."], "values": {"sites": {"Au": {"isomer_shift_mm_per_s": null, "quadrupole_splitting_mm_per_s": 1.29, "Vzz_1e21_V_per_m2": 12.2, "asymmetry": 0.15, "Vzz_axis": "along b"}}}, "structure": {"cell": {"a": 18.508, "b": 4.035, "c": 9.627, "beta": 98.17}, "sites": [["Ca", "4i", 0.0985, 0, 0.5665], ["Ca", "4i", 0.1558, 0, 0.9849], ["Ca", "4i", 0.2885, 0, 0.6733], ["Ca", "4i", 0.4947, 0, 0.8056], ["Ni", "2a", 0, 0, 0], ["Au", "4i", 0.3173, 0, 0.2395]], "relaxed_in": "r²SCAN", "starting_structure": "a calculated one from the Alexandria database"}, "ground_state": {"method": "r²SCAN", "program": "dft", "energy_above_hull_meV_per_atom": 75, "magnetic_order": "none"}, "notes_on_the_results": {"notes": ["The parameters are for atoms at rest. Velocities are for the γ ray of 77.3 keV. The splitting has the sign of eQVzz, for the ground level's tabulated quadrupole moment Q of +547 mb (Stone, IAEA, INDC(NDS)-0833, 2021).", "At Au the isomer shift comes out as +7.23 mm/s.", "By Löwdin's projections in the DFT code, Au's d orbitals hold 9.68 electrons, and dxy + dx²−y² − (dxz + dyz)/2 − dz² is +0.01, with z along the axis of Vzz. These counts move charge from anions to cations, so they compare only between sites with like neighbours, and to about 0.03 electron. A positive imbalance makes Vzz more positive, but uneven p orbitals, which aren't counted, often outweigh it.", "The isomer shift is against a source in Pt, from the density at the nucleus by a straight line that is fitted to the measured shifts of 12 sites. It misses those by nearly a fifth of their range, so the shift isn't given as a value."]}, "run_times": {"this_property": ["r²SCAN single point with electric field gradients (11 atoms, 576 k-points): 3.4 min on 4 vCPUs (Intel Xeon).", "r²SCAN single point with electric field gradients on a coarser k-mesh as a check (11 atoms, 240 k-points): 81 s on 4 vCPUs (Intel Xeon).", "r²SCAN single point (11 atoms, 240 k-points): 16 s on 16 vCPUs (Intel Xeon).", "Together these used 23 vCPU-minutes."]}}